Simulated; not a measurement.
{"formula": "LaYO2Te", "space_group": "I4mm", "property": "lattice thermal conductivity", "of": {"temperature_K": 300}, "method": {"name": "the phonons' Boltzmann equation with three-phonon, four-phonon and isotope scattering, and wave-like tunnelling between branches, on forces from r²SCAN", "program": "The DFT code, phono3py 4.13 and FourPhonon 1.3, with our own scripts for the force constants", "known_error": "In our test of r²SCAN near 300 K on 44 crystals that are bonded in three dimensions, it lay typically 13% above single crystals' measured values and 50% above polycrystals', and one in ten was off by a factor of 2."}, "notes": ["La and Y are ordered here on sites with like surroundings, over which a real sample may mix them at random. The conductivity is the ordered model's. Scattering by disorder is left out, so the disordered alloy's may be several times lower, above all where it mixes unlike masses.", "The conductivity is a mean over directions, for the perfect lattice as it is at 0 K, whether or not that survives to this temperature.", "The force constants were fitted to the forces in 138 randomly displaced supercells, with Born charges found by perturbation theory with r²SCAN.", "The strongest bonds set the cubic forces' share, which says little of a loosely held atom.", "The carriers' medians are weighted by the heat that each mode carries, and that of the free path needn't be the product of the other two. These medians follow whichever modes still carry the heat, so more scattering can raise them.", "The carriers' speed along a direction is only its part that way, and the figures that name no direction are of the mean.", "Branches are counted from the lowest at each wavevector.", "The phonons' mesh has 2,890 wavevectors, and a listed mode's share of the heat is that of all its equivalent wavevectors together. The modes nearest Γ also stand for the longer waves that the mesh misses, so their shares, and those of the lowest frequencies, depend on the mesh.", "Tunnelling between branches is in the conductivity, and is left out of the shares of the heat and of the medians.", "Wavevectors q are in the reciprocal axes of the conventional cell.", "The values leave out spin–orbit coupling.", "The remaining notes are on the crystal's structure and ground state.", "The gap in r²SCAN is typically 20 to 30% too narrow, by our tests."], "caution": "Some of these results are doubtful; see the notes after them.", "structure": {"cell": {"a": 4.024, "c": 12.85}, "sites": [["La", "2a", 0, 0, 0], ["Y", "2a", 0, 0, 0.3224], ["O", "4b", 0, 0.5, 0.4023], ["Te", "2a", 0, 0, 0.6629]], "relaxed_in": "r²SCAN", "starting_structure": "a calculated one from the Alexandria database"}, "values": {"conductivity_W_per_m_K": 5.3, "conductivity_by_axis_W_per_m_K": {"a": 6.7, "b": 6.7, "c": 2.4}, "isotopically_pure_conductivity_W_per_m_K": 5.3, "conductivity_in_100_nm_grains_W_per_m_K": 4.1, "conductivity_by_axis_within_one_100_nm_grain_W_per_m_K": {"a": 5.4, "b": 5.4, "c": 1.6}, "frequency_below_which_heat_is_carried_in_100_nm_grains_cm-1": {"50%": 85, "90%": 387}, "percent_of_heat_by_the_lowest_three_branches_in_100_nm_grains": 50, "lattice_thermal_diffusivity_mm2_per_s": 3.0, "isochoric_heat_capacity_MJ_per_m3_K": 1.74, "heat_carriers": {"median_free_path_nm": 10, "median_speed_km_per_s": 2.5, "median_lifetime_ps": 5.2, "percent_of_heat_capacity_that_carries_half_the_heat": 6.2}, "heat_carriers_along_the_best_direction": {"median_speed_km_per_s": 2.0, "median_lifetime_ps": 4.6, "percent_of_heat_capacity_that_carries_half_the_heat": 4.9}, "heat_carriers_along_the_worst_direction": {"median_speed_km_per_s": 2.2, "median_lifetime_ps": 14, "percent_of_heat_capacity_that_carries_half_the_heat": 0.27}, "frequency_below_which_heat_is_carried_cm-1": {"50%": 70, "90%": 375}, "percent_of_heat_by_frequency_cm-1": {"0 to 50": 32, "50 to 100": 34, "100 to 150": 9, "150 to 200": 4, "200 to 250": 2, "250 to 300": 0, "300 to 350": 5, "350 to 400": 8, "400 to 450": 2, "over 450": 3}, "percent_of_heat_by_branch": {"1": 13, "2": 28, "3": 19, "4": 6, "5": 4, "6": 3, "7 to 15": 27}, "modes_that_carry_the_most_heat": [{"branch": 3, "at": "q = (1/17, 0, 0)", "equivalent_wavevectors": 4, "frequency_cm-1": 25, "speed_km_per_s": 5.1, "lifetime_ps": 67, "percent_of_heat": 3.6}, {"branch": 2, "at": "q = (1/17, 0, 1/5)", "equivalent_wavevectors": 8, "frequency_cm-1": 20, "speed_km_per_s": 2.8, "lifetime_ps": 110, "percent_of_heat": 3.3}, {"branch": 2, "at": "q = (1/17, 1/17, 0)", "equivalent_wavevectors": 4, "frequency_cm-1": 22, "speed_km_per_s": 3.1, "lifetime_ps": 130, "percent_of_heat": 2.2}, {"branch": 2, "at": "q = (1/17, 0, 0)", "equivalent_wavevectors": 4, "frequency_cm-1": 14, "speed_km_per_s": 2.8, "lifetime_ps": 88, "percent_of_heat": 1.4}, {"branch": 3, "at": "q = (0, 0, 1/5)", "equivalent_wavevectors": 2, "frequency_cm-1": 23, "speed_km_per_s": 4.4, "lifetime_ps": 58, "percent_of_heat": 1.3}, {"branch": 3, "at": "q = (2/17, 0, 0)", "equivalent_wavevectors": 4, "frequency_cm-1": 49, "speed_km_per_s": 4.6, "lifetime_ps": 33, "percent_of_heat": 1.0}, {"branch": 1, "at": "q = (1/17, 1/17, 1/5)", "equivalent_wavevectors": 8, "frequency_cm-1": 22, "speed_km_per_s": 3.0, "lifetime_ps": 30, "percent_of_heat": 0.9}, {"branch": 2, "at": "q = (2/17, 0, 2/5)", "equivalent_wavevectors": 8, "frequency_cm-1": 39, "speed_km_per_s": 2.6, "lifetime_ps": 49, "percent_of_heat": 0.9}], "heat_capacity_weighted_anharmonic_linewidth_percent_of_frequency": 1.9, "cubic_forces_at_classical_thermal_displacements_percent_of_harmonic": 15, "four_phonon_percent_of_heat_carrying_phonons_scattering": 11, "tunnelling_percent_of_conductivity": 2}, "ground_state": {"method": "r²SCAN", "program": "dft", "energy_above_hull_meV_per_atom": 21, "magnetic_order": "none"}, "notes_on_the_results": {"notes": ["The conductivity would be 15% higher without four-phonon scattering, and 7% lower in the relaxation-time approximation.", "Our own correction for the longest sound waves, which phono3py's mesh samples poorly, gives 6% of the conductivity.", "The grains' walls are taken to scatter every phonon. The conductivity in grains includes 0.13 W/(m K) of tunnelling, which was calculated again with the walls' scattering added to the modes' widths. The values by axis within one grain include tunnelling.", "By the fitted force constants, the lowest optical mode at Γ is 69 cm⁻¹, moving the atoms mostly perpendicular to c, with 67% of its kinetic energy on Te, 16% on Y and 15% on La; and the lowest mode of the waves that double the cell, at the zone-boundary point q = (0, 0, 1), is 28 cm⁻¹, moving the atoms mostly perpendicular to c, with 44% of its kinetic energy on La, 32% on Y and 15% on Te. Under 40 cm⁻¹ the fit can be off by tens of cm⁻¹, and can hide a weak instability. A mode can be low because its atoms are heavy, so these shares needn't show which atom is held most loosely.", "A separate calculation of its harmonic spectrum, by frozen waves, found no imaginary mode at its own wavevectors."]}, "run_times": {"this_property": ["Drawing of randomly displaced supercells: 3 s on 4 vCPUs (AMD EPYC).", "r²SCAN single point, 142 runs: from 10 s (20 atoms, 6 k-points) to 43 s (30 atoms, 12 k-points) on 4 vCPUs (Intel Xeon), summing to 58 min.", "r²SCAN DFPT permittivity and Born charges with their ground state (5 atoms, 147 k-points, further k-points of its own for the field's response): 54 s on 4 vCPUs (Intel Xeon).", "phono3py and FourPhonon, phonon Boltzmann transport with three-phonon scattering and randomly sampled four-phonon processes, after a fit of force constants to given forces (5 atoms, 2,890 three-phonon q-points): 2.5 min on 16 vCPUs (AMD EPYC).", "Together these used 4.6 vCPU-hours."]}}